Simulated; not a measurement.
{"formula": "Sc5Hf", "space_group": "Amm2", "property": "relaxed structure and formation energy", "method": {"name": "r²SCAN", "program": "dft", "known_error": "On alloys and other crystals with few anions or none in our tests, it missed measured formation enthalpies by 0.05 eV per atom and volumes by 1.5% on average. Its competing phases and elements may have used any of our builds. Put on one zero, their energies agreed within 0.13 meV per atom in nine of ten, but about one magnetic run in fifty ended in another state."}, "notes": ["A learned potential took the relaxation's first steps, and DFT finished it. No distortion of lower symmetry was looked for, except any that an order of spins or orbitals brings, so the crystal may be unstable against one.", "The values with spin–orbit coupling rest on a further run, with no atom moved and the spins started along c. All the others leave it out.", "The hull is built from a list of measured and predicted phases of these elements, in the same method. Most of those were relaxed by a learned potential and then loosely by DFT, which in a few left the potential's cell as it was.", "In our tests the cohesive energies of 22 transition metals missed by 0.4 eV per atom on average, and a compound carries its elements' errors in proportion.", "The states at the Fermi level are averaged over about 0.1 eV.", "A label such as Sc1 counts that element's sites, in the structure's order.", "The formation energy is relative to hcp Sc (ferromagnetic in r²SCAN, unlike the real metal; the moments lower that metal by about 40 meV per Sc atom) and hcp Hf.", "Our list of phases has no other structure of this formula, so none was compared."], "caution": "Some of these results are doubtful; see the notes after them.", "values": {"formation_energy_eV_per_atom": 0.031, "energy_above_hull_meV_per_atom": 32, "cohesive_energy_eV_per_atom": 4.39, "band_gap_eV": 0.0, "states_at_fermi_level_per_eV_per_atom": 1.1, "unenhanced_sommerfeld_coefficient_mJ_per_K2_per_mol_of_atoms": 2.58, "density_g_per_cm3": 4.59, "volume_Å3_per_atom": 24.29, "magnetic_order": "ferromagnetic", "kind_of_order_is_decided_in_this_method": false, "net_moment_μB_per_formula_unit": 2.62, "formation_energy_with_spin_orbit_eV_per_atom": 0.029, "band_gap_with_spin_orbit_eV": 0.0, "states_at_fermi_level_with_spin_orbit_per_eV_per_atom": 1.1, "dimensions_of_bonding": 3, "is_polar": true, "nearest_neighbours_Å": {"Sc–Hf": 3.2, "Sc–Sc": 3.21}, "neighbours": {"Sc1": "8 Sc at 3.21 to 3.30 Å and 4 Hf at 3.22 Å [anticuboctahedron]", "Sc2": "12 Sc (6 at 3.25, 2 at 3.27 and 4 at 3.30 Å) [anticuboctahedron]", "Sc3": "10 Sc at 3.22 to 3.30 Å and 2 Hf at 3.22 Å [anticuboctahedron]", "Sc4": "10 Sc at 3.23 to 3.36 Å and 2 Hf at 3.25 Å [anticuboctahedron]", "Sc5": "2 Hf at 3.20 Å and 10 Sc at 3.21 to 3.36 Å [anticuboctahedron]", "Hf": "10 Sc (2 at 3.20, 6 at 3.22 and 2 at 3.25 Å) and 2 Hf at 3.27 Å [anticuboctahedron]"}, "lowest_mixture_of_other_formulas": [{"formula": "Sc", "share_of_atoms": 0.8}, {"formula": "ScHf5", "space_group": "P-62m", "share_of_atoms": 0.2, "formation_energy_eV_per_atom": -0.006, "structure_is_from": "the Materials Project"}], "energy_above_that_mixture_meV_per_atom": 32}, "structure": {"cell": {"a": 5.246, "b": 3.265, "c": 17.018}, "sites": [["Sc", "2a", 0, 0, 0], ["Sc", "2a", 0, 0, 0.3314], ["Sc", "2a", 0, 0, 0.6632], ["Sc", "2b", 0.5, 0, 0.2182], ["Sc", "2b", 0.5, 0, 0.891], ["Hf", "2b", 0.5, 0, 0.553]], "relaxed_in": "r²SCAN", "before_relaxation": {"source": "a calculated one from the Alexandria database", "space_group": "Amm2", "cell": {"a": 5.128, "b": 3.27, "c": 17.134}, "sites": [["Sc", "2a", 0, 0, 0], ["Sc", "2a", 0, 0, 0.3313], ["Sc", "2a", 0, 0, 0.6636], ["Sc", "2b", 0.5, 0, 0.2178], ["Sc", "2b", 0.5, 0, 0.8919], ["Hf", "2b", 0.5, 0, 0.5533]]}}, "notes_on_the_results": {"notes": ["The relaxed crystal is itself among the listed phases, one from Alexandria.", "The magnetic order is undecided, since the lowest states are too close to rank with confidence. DFT often gives a metal weak moments that the real one lacks, so this one's may not be real."]}, "run_times": {"relaxation_and_ground_state": ["The learned potential PET-MAD, first guess at the structure, which DFT may not use (6 atoms): 9 s on 4 vCPUs (Intel Xeon).", "r²SCAN single point, 13 runs (6 atoms): from 29 s (288 k-points, light settings) to 2.8 min (630 k-points, spin-polarised) on 4 vCPUs, summing to 14 min.", "r²SCAN single point, 3 runs (spin-polarised): from 23 s (12 atoms, 144 k-points, light settings) to 58 s (12 atoms, 432 k-points) on 16 vCPUs (AMD EPYC), summing to 1.8 min.", "r²SCAN relaxation (6 atoms, 288 k-points, spin-polarised, 5 steps): 22 s on 16 vCPUs (AMD EPYC).", "r²SCAN relaxation (6 atoms, 288 k-points, 5 steps): 31 s on 4 vCPUs (AMD EPYC).", "r²SCAN single point with band energies (6 atoms, 864 k-points, bands at 264 k-points, spin-polarised): 29 s on 16 vCPUs (AMD EPYC).", "r²SCAN single point with density of states (6 atoms, 120 k-points, 960-point k-mesh for the density of states, spin-polarised): 15 s on 16 vCPUs (AMD EPYC).", "r²SCAN+SOC single point with density of states (6 atoms, 120 k-points, 960-point k-mesh for the density of states): 40 s on 16 vCPUs (AMD EPYC).", "Together these used 1.9 vCPU-hours."]}}